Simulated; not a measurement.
{"formula": "Ba2Mg5Ga3", "space_group": "Ibam", "property": "Bader charges", "method": {"name": "r²SCAN, with Bader's analysis of the density", "program": "our DFT code", "known_error": "In our tests on over 100 crystals, our DFT code's and VASP's mean charges of an element differed by 0.01 e in the median, and by about 0.3 e at most, in perchlorates, where our DFT code's match a calculation with all the electrons."}, "notes": ["Sites are numbered by element in the order of the structure's list, and are given only where an element's atoms differ by 0.05 e or more.", "A Bader charge is not an oxidation state: in a salt it's usually smaller, and in an alloy it also counts how the atoms share the space.", "Our own script averages the atoms' charges, and gives any maximum of the density on a bond between two like atoms of a non-metal or metalloid to those atoms.", "Electrons between the atoms, as in an electride, count as an atom's unless the density has a maximum there."], "structure": {"cell": {"a": 11.689, "b": 13.757, "c": 6.811}, "sites": [["Ba", "8j", 0.2409, 0.3771, 0], ["Mg", "4a", 0, 0, 0.25], ["Mg", "8g", 0, 0.2309, 0.25], ["Mg", "8j", 0.1256, 0.6146, 0], ["Ga", "4b", 0.5, 0, 0.25], ["Ga", "8j", 0.137, 0.1231, 0]], "relaxed_in": "r²SCAN", "starting_structure": "a calculated one from the Alexandria database"}, "values": {"mean_charges_e": {"Ba": 1.17, "Mg": 0.93, "Ga": -2.33}, "charges_of_unlike_sites_e": {"Mg1": 1.33, "Mg2": 0.97, "Mg3": 0.7, "Ga1": -1.98, "Ga2": -2.51}, "mean_basin_volumes_Å3": {"Ba": 30.4, "Mg": 14.8, "Ga": 46.3}}, "ground_state": {"method": "r²SCAN", "program": "our DFT code", "energy_above_hull_meV_per_atom": 55, "magnetic_order": "none"}, "run_times": {"this_property": ["Our DFT code, r²SCAN single point with Bader charges (20 atoms, 192 k-points): 27 s on 16 vCPUs (Intel Xeon)."]}}